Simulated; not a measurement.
{"property": "hyperfine couplings of a paramagnetic defect, as ESR and ENDOR would see them", "host": "zircon, ZrSiO₄", "formula": "ZrSiO4", "defect": "Y on a site of Zr next to a vacancy of O", "symbol": "Y_Zr–v_O", "charge": 0, "spin_S": "1/2", "method": "Every coupling is calculated by DFT, and not measured, in the plane-wave PAW program VASP 6.6.1 (a patched build), with the tensors as in Szász, Hornos, Marsman and Gali (Phys. Rev. B 88, 075202). Each is under its method's name: the screened hybrid HSE06; DD-PBE0, an unscreened hybrid with a share of 1/ε∞ = 0.257 of exact exchange (with ε∞ from r²SCAN in our DFT code); the meta-GGA r²SCAN; or the GGA PBEsol. With less exact exchange a trapped carrier tends to spread further. The cell has 180 sites, on r²SCAN's lattice from our DFT code, with the Γ point alone, a cutoff of 400 eV and the PAW files O, Si_GW, Y_sv and Zr_sv_GW. The starting structure and the spin came from an earlier search over sites, shapes and spins, in r²SCAN and HSE06 in our DFT code. HSE06 relaxed it at that spin, aiming at forces under 0.05 eV/Å. Each method was then made self-consistent at that one structure and spin, from HSE06's orbitals. The contact term includes VASP's perturbative term for the core's polarisation at O, which VASP finds with a GGA's potential in every method. It leaves out the frozen core's polarisation at Si, Y and Zr. The calculation is scalar-relativistic, with no spin–orbit coupling, and so has no g shift and no orbital term. It has no vibrations either. Nuclear spins, moments and abundances are from EasySpin's table, after Stone (IAEA INDC(NDS)-0658 and 0650).", "lab_check": "For nuclei other than transition-metal guests' own, the method passed its check against 73 measured couplings of 45 centres: HSE06's median error in a coupling's size was 7%, with 65 within 30%. DD-PBE0's was 7%, r²SCAN's 10% and PBEsol's 19%. HSE06's median error in 16 measured quadrupole couplings' sizes was 8%, and 58 of 71 centres had the point group of their source's model. Signs weren't checked, and many of the measured values were read from abstracts or from others' tables. Another 8 measured centres have no finished calculation.", "known_error": "In tests in HSE06 on a few centres, the largest coupling of the atom with the most spin changed by up to 7% in a cell twice as large (5 centres, in SiC, AlN, Si₃N₄ and HfO₂), by up to 3% with a higher cutoff and finer grids (9 centres), and by under 1% when relaxed further (10). In the first two of those tests, weaker couplings changed by up to 11% and 6%. All of those were at the Γ point. For five more centres in smaller cells of InGaZnO₄, In₂O₃ and ZnO, three of them at a mean-value point, the higher cutoff and finer grids changed none by over 4%. In narrower gaps the spin reaches further, and the errors are larger: for Se⁺ in Si, in PBEsol, 512 sites on a mesh changed the nearest Si's coupling by about 20%, and a weaker one by over a factor of two. Each PAW file was tested on a few small radicals or free ions, against all-electron X2C in PySCF in the same functional, with the coupling's operator by our own code. Each isotope below has VASP's error in a for the worst test with s-like spin, and for the worst with pure p or d spin, whose a comes from polarisation alone, where there was such a test. Those errors are percentages of the all-electron HSE06 value, and a positive one lies on the side away from zero. With p or d spin, much of r²SCAN's and PBEsol's difference from HSE06 in a is this error in the core's treatment, so b and the atoms' spins compare the functionals more fairly. The field gradients weren't tested in that way. Quadrupole couplings of B, Zn, Ga, Ge and In may be somewhat off. Searching 61 defects again, with three times the random moves, found a lower state at 7 of their 183 stable charges (4%).", "definitions": "Couplings are for H = S·A·I, with the state's whole spin S, and include the sign of the isotope's magnetic moment. The isotropic part a is the contact term. The axial part b is half of the dipolar principal value of largest size, so an axial tensor has a + 2b along its axis and a − b across it. At g = 2, 28.0 MHz splits a line by 1 mT. Vzz is the electric field gradient's principal value of largest size, and η is |Vxx − Vyy|/|Vzz|. In the methods other than HSE06, b and Vzz are from the principal values whose axes lie nearest to HSE06's. An atom's spin is the net spin, in electrons, of all the space that is nearer to it than to any other atom, so a vacancy's is shared among its neighbours. The parts by angular momentum are those within its PAW sphere, which misses much of a diffuse orbital and can take in some of a neighbour's. Places are in Å from the defect's middle. They and the axes are in the Cartesian frame of the primitive cell below. A small v is a vacancy.", "notes": ["In the search this charge was never the lowest, at any Fermi level in the gap, so it would be seen only out of equilibrium, as after light or irradiation.", "A small a of Zr is rough, and wasn't used in finding the point group. The couplings were calculated with VASP's fine grid doubled. "], "structure_in_HSE06": {"in_words": "One Y lies on an 8-fold site of Zr, with 7 O at 2.17 to 2.37 Å. A 3-fold site of O is empty, 2.19 Å from the Y.", "atoms_as_element_x_y_z_spin": ["Y 0.00 -1.08 -0.20 0.06", "Si 0.00 2.31 1.30 0.55", "O 0.00 -3.22 0.17 0.00", "O 2.19 -0.99 -0.61 0.00", "O -2.19 -0.99 -0.62 0.00", "O 0.00 -2.25 -2.22 0.00", "O -1.25 -0.97 1.77 0.02", "O 1.25 -0.97 1.77 0.02", "O 0.00 3.43 0.14 0.09", "O 0.00 0.28 -2.14 0.02", "Zr 0.00 2.36 -1.84 0.05", "O -1.22 2.30 2.36 0.06", "O 1.23 2.30 2.36 0.06", "O 2.06 2.25 -1.29 0.02", "O -2.06 2.25 -1.29 0.02"]}, "spin_on_all_atoms_by_element": {"HSE06": {"O": 0.32, "Si": 0.55, "Y": 0.06, "Zr": 0.06}, "DD-PBE0": {"O": 0.32, "Si": 0.55, "Y": 0.06, "Zr": 0.06}, "r²SCAN": {"O": 0.33, "Si": 0.55, "Y": 0.06, "Zr": 0.07}, "PBEsol": {"O": 0.34, "Si": 0.51, "Y": 0.07, "Zr": 0.08}}, "isotopes": {"⁸⁹Y": {"I": "1/2", "γ/2π_MHz/T": -2.095, "natural_abundance_percent": 100.0, "tests_on_radicals": {"with pure d spin": "none", "with s-like spin": {"all_electron_a_in_HSE06_MHz": -782, "VASP's_error_percent": {"HSE06": 3, "r²SCAN": 4, "PBEsol": 3}}, "VASP's_error_in_b_in_HSE06_percent": 8}}, "²⁹Si": {"I": "1/2", "γ/2π_MHz/T": -8.465, "natural_abundance_percent": 4.6832, "tests_on_radicals": {"with s-like spin": {"all_electron_a_in_HSE06_MHz": -416, "VASP's_error_percent": {"HSE06": 1, "r²SCAN": -5, "PBEsol": 2}}, "with pure p spin": {"all_electron_a_in_HSE06_MHz": -145, "VASP's_error_percent": {"HSE06": 3, "r²SCAN": -15, "PBEsol": 8}}, "VASP's_error_in_b_in_HSE06_percent": -1}}, "¹⁷O": {"I": "5/2", "γ/2π_MHz/T": -5.774, "Q_barn": -0.0256, "natural_abundance_percent": 0.038, "tests_on_radicals": {"with s-like spin": {"all_electron_a_in_HSE06_MHz": -275, "VASP's_error_percent": {"HSE06": 3, "r²SCAN": 15, "PBEsol": 6}}, "with pure p spin": {"all_electron_a_in_HSE06_MHz": -58.8, "VASP's_error_percent": {"HSE06": 5, "r²SCAN": 69, "PBEsol": 19}}, "VASP's_error_in_b_in_HSE06_percent": 2}}, "⁹¹Zr": {"I": "5/2", "γ/2π_MHz/T": -3.975, "Q_barn": -0.176, "natural_abundance_percent": 11.22, "tests_on_radicals": {"with pure d spin": {"all_electron_a_in_HSE06_MHz": 241, "VASP's_error_percent": {"HSE06": 16, "r²SCAN": 58}}, "with s-like spin": {"all_electron_a_in_HSE06_MHz": -255, "VASP's_error_percent": {"HSE06": -12, "r²SCAN": -9, "PBEsol": -10}}, "VASP's_error_in_b_in_HSE06_percent": 0}}}, "about_the_shells": "No symmetry was imposed on the runs. The approximate point group has those of the crystal's operations that keep the nearby atoms within 0.07 Å (0.2 Å in a flexible network, if its bonds match), and the main spins and their couplings within 15%, in HSE06 or on a mesh if one was run. Spins and tensors are averaged over it, since the supercell and its k-point often have less symmetry than the defect. Where they split like nuclei by more than that, the group found is too low. A shell is the nuclei of one element that lie about as far from the defect's middle and whose principal values match within about 5% of the largest, by symmetry or by chance. Its values are their mean, and its place, neighbours and axis are those of one of them. Only the defect's own atoms, those with the most spin and the most strongly coupled are given, and none that lies nearly as close to the defect's image in the next cell. The values are for one frozen structure, whose spin can be gathered on fewer atoms than ESR finds. A real centre that hops or tunnels between like distortions shows their average, and one on another of the host's sites may differ.", "approximate_point_group": "Cs", "shells": [{"nucleus": "⁸⁹Y", "count": 1, "role": "the defect's own", "place_Å": "0.00 -1.08 -0.20", "from_the_nearest_atom_with_the_most_spin_Å": 3.7, "neighbours": "7 O at 2.17 to 2.37 Å", "spin_on_each_atom": {"HSE06": 0.062, "DD-PBE0": 0.062, "r²SCAN": 0.061, "PBEsol": 0.066}, "spin_in_its_sphere_in_HSE06": {"s": 0.002, "p": 0.012, "d": 0.017, "f": 0.002}, "isotropic_a_MHz": {"HSE06": -9.55, "DD-PBE0": -9.64, "r²SCAN": -10.1, "PBEsol": -11.0}, "axial_b_MHz": {"HSE06": -2.2, "DD-PBE0": -2.2, "r²SCAN": -2.56, "PBEsol": -2.21}, "principal_values_in_HSE06_MHz": [-13.9, -7.48, -7.22], "axis_of_b_in_HSE06": "0.00 0.95 0.31"}, {"nucleus": "²⁹Si", "count": 1, "role": "the one with the most spin in HSE06", "place_Å": "0.00 2.31 1.30", "neighbours": "3 O at 1.61 to 1.62 Å", "spin_on_each_atom": {"HSE06": 0.549, "DD-PBE0": 0.549, "r²SCAN": 0.543, "PBEsol": 0.507}, "spin_in_its_sphere_in_HSE06": {"s": 0.06, "p": 0.118, "d": 0.026}, "isotropic_a_MHz": {"HSE06": -537, "DD-PBE0": -537, "r²SCAN": -556, "PBEsol": -502}, "axial_b_MHz": {"HSE06": -43.2, "DD-PBE0": -43.2, "r²SCAN": -42.7, "PBEsol": -38.9}, "principal_values_in_HSE06_MHz": [-623, -494, -493], "axis_of_b_in_HSE06": "0.00 0.85 0.53"}, {"nucleus": "¹⁷O", "count": 1, "place_Å": "0.00 3.43 0.14", "from_the_nearest_atom_with_the_most_spin_Å": 1.61, "neighbours": "1 Si at 1.61 Å and 2 Zr at 2.23 to 2.25 Å", "spin_on_each_atom": {"HSE06": 0.088, "DD-PBE0": 0.088, "r²SCAN": 0.088, "PBEsol": 0.088}, "spin_in_its_sphere_in_HSE06": {"s": 0.006, "p": 0.063}, "isotropic_a_MHz": {"HSE06": -54.3, "DD-PBE0": -54.6, "r²SCAN": -57.3, "PBEsol": -48.2}, "core's_part_of_a_in_HSE06_MHz": 10.3, "axial_b_MHz": {"HSE06": -14.1, "DD-PBE0": -14.1, "r²SCAN": -14.4, "PBEsol": -13.5}, "principal_values_in_HSE06_MHz": [-82.5, -41.0, -39.6], "axis_of_b_in_HSE06": "0.00 0.99 -0.13", "quadrupole_coupling_eQVzz/h_MHz": {"HSE06": 3.5, "DD-PBE0": 3.49, "r²SCAN": 3.28, "PBEsol": 3.23}, "η_in_HSE06": 0.88}, {"nucleus": "¹⁷O", "count": 2, "place_Å": "-1.22 2.30 2.36", "from_the_nearest_atom_with_the_most_spin_Å": 1.61, "neighbours": "1 Si at 1.61 Å and 2 Zr at 2.15 to 2.30 Å", "spin_on_each_atom": {"HSE06": 0.056, "DD-PBE0": 0.056, "r²SCAN": 0.057, "PBEsol": 0.057}, "spin_in_its_sphere_in_HSE06": {"s": 0.004, "p": 0.044}, "isotropic_a_MHz": {"HSE06": -31.2, "DD-PBE0": -31.3, "r²SCAN": -33.6, "PBEsol": -27.4}, "core's_part_of_a_in_HSE06_MHz": 7.33, "axial_b_MHz": {"HSE06": -9.57, "DD-PBE0": -9.61, "r²SCAN": -9.88, "PBEsol": -9.25}, "principal_values_in_HSE06_MHz": [-50.3, -21.9, -21.3], "axis_of_b_in_HSE06": "-0.30 0.59 0.75", "quadrupole_coupling_eQVzz/h_MHz": {"HSE06": -3.04, "DD-PBE0": -3.04, "r²SCAN": -2.86, "PBEsol": -2.8}, "η_in_HSE06": 0.68}, {"nucleus": "⁹¹Zr", "count": 1, "place_Å": "0.00 5.63 -0.22", "from_the_nearest_atom_with_the_most_spin_Å": 3.66, "neighbours": "8 O at 2.11 to 2.28 Å", "spin_on_each_atom": {"HSE06": 0.011, "DD-PBE0": 0.011, "r²SCAN": 0.012, "PBEsol": 0.013}, "spin_in_its_sphere_in_HSE06": {"s": 0.003, "p": 0.001, "d": 0.007}, "isotropic_a_MHz": {"HSE06": -15.9, "DD-PBE0": -15.8, "r²SCAN": -15.0, "PBEsol": -17.1}, "axial_b_MHz": {"HSE06": -2.29, "DD-PBE0": -2.28, "r²SCAN": -2.32, "PBEsol": -2.6}, "principal_values_in_HSE06_MHz": [-20.5, -13.7, -13.5], "axis_of_b_in_HSE06": "0.00 1.00 -0.10", "quadrupole_coupling_eQVzz/h_MHz": {"HSE06": 22.9, "DD-PBE0": 22.9, "r²SCAN": 23.0, "PBEsol": 23.1}, "η_in_HSE06": 0.56}, {"nucleus": "⁹¹Zr", "count": 1, "place_Å": "0.00 2.36 -1.84", "from_the_nearest_atom_with_the_most_spin_Å": 3.14, "neighbours": "7 O at 2.08 to 2.25 Å", "spin_on_each_atom": {"HSE06": 0.047, "DD-PBE0": 0.047, "r²SCAN": 0.047, "PBEsol": 0.057}, "spin_in_its_sphere_in_HSE06": {"s": 0.001, "p": 0.001, "d": 0.016}, "isotropic_a_MHz": {"HSE06": 4.58, "DD-PBE0": 3.9, "r²SCAN": 5.4, "PBEsol": 3.01}, "axial_b_MHz": {"HSE06": -2.72, "DD-PBE0": -2.7, "r²SCAN": -2.75, "PBEsol": -3.31}, "principal_values_in_HSE06_MHz": [7.68, 6.92, -0.86], "axis_of_b_in_HSE06": "0.00 -0.68 0.74", "quadrupole_coupling_eQVzz/h_MHz": {"HSE06": -46.1, "DD-PBE0": -46.2, "r²SCAN": -46.5, "PBEsol": -44.5}, "η_in_HSE06": 0.12}, {"nucleus": "¹⁷O", "count": 2, "place_Å": "1.25 -0.97 1.77", "from_the_nearest_atom_with_the_most_spin_Å": 3.53, "neighbours": "1 Si at 1.62 Å, 1 Zr at 2.12 Å and 1 Y at 2.34 Å", "spin_on_each_atom": {"HSE06": 0.018, "DD-PBE0": 0.018, "r²SCAN": 0.019, "PBEsol": 0.02}, "spin_in_its_sphere_in_HSE06": {"s": 0.001, "p": 0.007}, "isotropic_a_MHz": {"HSE06": -4.02, "DD-PBE0": -4.03, "r²SCAN": -4.79, "PBEsol": -3.47}, "core's_part_of_a_in_HSE06_MHz": 1.24, "axial_b_MHz": {"HSE06": -1.77, "DD-PBE0": -1.78, "r²SCAN": -2.03, "PBEsol": -1.77}, "principal_values_in_HSE06_MHz": [-7.56, -2.3, -2.2], "axis_of_b_in_HSE06": "-0.25 0.93 -0.25", "quadrupole_coupling_eQVzz/h_MHz": {"HSE06": -3.19, "DD-PBE0": -3.19, "r²SCAN": -2.98, "PBEsol": -2.87}, "η_in_HSE06": 0.12}, {"nucleus": "¹⁷O", "count": 2, "place_Å": "2.06 2.25 -1.29", "from_the_nearest_atom_with_the_most_spin_Å": 3.31, "neighbours": "1 Si at 1.63 Å and 2 Zr at 2.13 to 2.32 Å", "spin_on_each_atom": {"HSE06": 0.019, "DD-PBE0": 0.019, "r²SCAN": 0.019, "PBEsol": 0.02}, "spin_in_its_sphere_in_HSE06": {"p": 0.006}, "isotropic_a_MHz": {"HSE06": -3.38, "DD-PBE0": -3.41, "r²SCAN": -4.22, "PBEsol": -2.78}, "core's_part_of_a_in_HSE06_MHz": 1.07, "axial_b_MHz": {"HSE06": -1.59, "DD-PBE0": -1.6, "r²SCAN": -1.85, "PBEsol": -1.66}, "principal_values_in_HSE06_MHz": [-6.56, -1.86, -1.71], "axis_of_b_in_HSE06": "-0.50 -0.50 0.71", "quadrupole_coupling_eQVzz/h_MHz": {"HSE06": -2.94, "DD-PBE0": -2.94, "r²SCAN": -2.74, "PBEsol": -2.65}, "η_in_HSE06": 0.92}], "agreement_between_methods": {"about": "Each is against HSE06. The overlap is 1 − Σ|s − s′|/Σ(|s| + |s′|) over all atoms, and is 1 where their spins are the same. The counts and the mean are over the shells above that have a principal value of 5 MHz or more in HSE06, and the mean is of the changes' sizes, in the principal value whose axis lies nearest to that of HSE06's largest. DD-PBE0 has nearly HSE06's share of exact exchange in this host, so their agreement is little test.", "DD-PBE0": {"overlap_of_the_atoms'_spins": 1.0, "shells_with_the_same_sign_of_a": "8 of 8", "same_strongest_shell": true, "mean_change_in_the_largest_principal_value_percent": 2}, "r²SCAN": {"overlap_of_the_atoms'_spins": 0.99, "shells_with_the_same_sign_of_a": "8 of 8", "same_strongest_shell": true, "mean_change_in_the_largest_principal_value_percent": 9}, "PBEsol": {"overlap_of_the_atoms'_spins": 0.96, "shells_with_the_same_sign_of_a": "8 of 8", "same_strongest_shell": true, "mean_change_in_the_largest_principal_value_percent": 8}}, "host_crystal": {"space_group": "I4_1/amd", "primitive_cell_Å": ["3.3114 3.3114 2.9940", "-3.3114 -3.3114 2.9940", "3.3114 -3.3114 -2.9940"], "supercell_matrix": [[-3, -2, -2], [2, 0, -1], [0, -1, 2]], "nearest_image_Å": 13.8}, "run_times": ["a rough start in PBEsol or PBEsol+U, an HSE06 relaxation, and the couplings in HSE06 and then in the three other methods, in VASP (179 atoms): 15,985 s on 16 vCPUs (AMD EPYC)."]}